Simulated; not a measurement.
{"formula": "V5Si3", "space_group": "I4/mcm", "property": "relaxed structure and ground state", "method": {"name": "PBE", "program": "VASP 6.6.1", "in_general": "The crystal is relaxed with density functional theory in VASP, a plane-wave PAW code, using PBE, a GGA functional, with spin. DFT starts from a learned potential's guess (PET-MAD or PET-OMat) where that lies near the starting structure, and from the starting structure too where the guess goes far. A few collinear magnetic orders are tried wherever a moment survives, and the relaxation keeps the starting symmetry unless such an order lowers it. All this is at 0 K, for perfectly ordered crystals, without zero-point energy, spin–orbit coupling, a Hubbard U or long-range dispersion forces. VASP gives the energies, forces and stresses, and our own optimiser moves the atoms and the cell, with the stress corrected for the finite cutoff."}, "values": {"volume_Å3_per_atom": 13.05, "density_g_per_cm3": 5.39, "formation_energy_eV_per_atom": -0.587, "band_gap_eV": 0.0, "magnetic_order": "none"}, "structure": {"cell": {"a": 9.396, "c": 4.73}, "sites": [["V", "4b", 0, 0.5, 0.25], ["V", "16k", 0.0747, 0.2247, 0], ["Si", "4a", 0, 0, 0.25], ["Si", "8h", 0.1658, 0.6658, 0]], "relaxed_in": "PBE", "starting_structure": "a measured one from the Crystallography Open Database", "before_relaxation": {"space_group": "I4/mcm", "cell": {"a": 9.429, "c": 4.756}, "sites": [["V", "4b", 0, 0.5, 0.25], ["V", "16k", 0.074, 0.223, 0], ["Si", "4a", 0, 0, 0.25], ["Si", "8h", 0.17, 0.67, 0]]}}, "measured": ["Measured at an unlisted temperature: a = 9.429 Å and c = 4.756 Å (Acta Chemica Scandinavica 9, 1107, 1955; COD 1539602). The relaxed volume is 1.2% smaller. In the measured cell, the relaxed fractional coordinates put every atom within 0.06 Å of its measured place."], "notes_on_the_results": {"notes": ["Relaxed V₅Si₃: space group I4/mcm, 16 atoms in the primitive cell, 13.05 Å³ per atom, 5.39 g/cm³", "Neighbours: V1 has 10 V (2 at 2.37 and 8 at 2.93 Å) and 4 Si at 2.50 Å. V2 has 6 Si at 2.48 to 2.72 Å and 9 V at 2.67 to 3.15 Å. Si1 has 2 Si at 2.37 Å and 8 V at 2.52 Å. Si2 has 10 V (2 at 2.48, 4 at 2.50 and 4 at 2.72 Å).", "Formation energy: −0.587 eV per atom, from bcc V (space group Im-3m) and Si (space group Fd-3m).", "Magnetism: no moments. No lower state came from starting with parallel or opposed spins.", "Band gap (PBE): none, so it is a metal. The density of states at the Fermi level, averaged over about 0.1 eV, is 0.65 per eV per atom."]}, "run_times": {"this_calculation": ["VASP, PBE single point, 9 runs: from 46 s (16 atoms, 24 k-points, spin-polarised, light settings) to 8.5 min (32 atoms, 80 k-points, spin-polarised, light settings) on 32 vCPUs, summing to 22 min.", "The learned potential PET-OMat, finite-difference Hessian to precondition DFT's relaxation (16 atoms): 9 s on 4 vCPUs (Intel Xeon).", "VASP, PBE relaxation (16 atoms, 160 k-points, 2 steps): 98 s on 32 vCPUs (AMD EPYC).", "VASP, PBE single point with band energies (16 atoms, 320 k-points, bands at 82 k-points): 3.0 min on 32 vCPUs (AMD EPYC).", "Together these used 14 vCPU-hours."]}}